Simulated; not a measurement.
{"formula": "Sr2PbCl6", "space_group": "P4_2/mnm", "property": "effective masses", "method": {"name": "r²SCAN+rVV10 without spin–orbit coupling or phonons, as the bare bands' conductivity masses, averaged over each edge's carriers at 300 K", "program": "The DFT code and BoltzTraP2 26.3.1"}, "notes": ["A carrier's mass is the harmonic mean over directions.", "The distance to the next band is the least at one k-point, among the states within 0.1 eV of the edge.", "Spin–orbit coupling on its heavy atoms can change the masses markedly.", "Spin–orbit coupling splits a degenerate valence top, and can make the holes' density-of-states mass lighter.", "Values are capped at 50 mₑ. A heavier mass is only rough, and the interpolation's noise can make it far too light.", "The remaining notes are on the crystal's structure and ground state.", "Without spin–orbit coupling, the gap in r²SCAN+rVV10 of a halide of Tl or Pb is typically about 10% too narrow.", "With spin–orbit coupling a gap in r²SCAN+rVV10 is usually too narrow, so it needn't be nearer the real one than the gap without."], "caution": "Some of these results are doubtful; see the notes after them.", "structure": {"cell": {"a": 6.668, "c": 13.355}, "sites": [["Sr", "4e", 0, 0, 0.3332], ["Pb", "2a", 0, 0, 0], ["Cl", "4f", 0.3049, 0.3049, 0], ["Cl", "8j", 0.3046, 0.3046, 0.333]], "relaxed_in": "r²SCAN+rVV10", "starting_structure": "a calculated one from the Alexandria database"}, "values": {"electron_mass_mₑ": 5.3, "electron_masses_by_direction_mₑ": {"in the ab plane": 4.0, "along c": 17}, "electron_density_of_states_mass_mₑ": 11, "effective_density_of_conduction_states_at_300_K_per_cm3": 9.1e+20, "conduction_bottom_at": "R", "distance_to_the_next_conduction_band_eV": 0.0, "hole_mass_mₑ": 2.2, "hole_masses_by_direction_mₑ": {"in the ab plane": 1.5, "along c": "over 50"}, "hole_density_of_states_mass_mₑ": 7.3, "effective_density_of_valence_states_at_300_K_per_cm3": 5e+20, "valence_top_at": "R", "distance_to_the_next_valence_band_eV": 0.0}, "ground_state": {"method": "r²SCAN+rVV10", "program": "dft", "energy_above_hull_meV_per_atom": 82, "magnetic_order": "none"}, "notes_on_the_results": {"notes": ["Two bands meet at the conduction bottom, to within 5 meV.", "Holes, whose edge lies at R: 1.51 mₑ in the ab plane and 60 along c, with a harmonic mean of 2.24. Their density-of-states mass, with all bands and valleys, is 7.33 mₑ. Two bands meet at the edge, to within 5 meV."], "on_the_method": {"known_error": "We have no test on bands as narrow as its electrons', whose masses depend strongly on the functional, and whose real carriers often hop as small polarons."}}, "run_times": {"this_property": ["r²SCAN+rVV10 single point with band energies, 6 runs (18 atoms, 16 k-points): from 10 s (bands at 18 k-points) to 39 s (bands at 320 k-points) on 16 vCPUs (Intel Xeon), summing to 2.8 min.", "r²SCAN+rVV10 single point with band energies (18 atoms, 16 k-points, bands at 2 k-points): 14 s on 4 vCPUs (Intel Xeon).", "BoltzTraP2, band interpolation and Boltzmann transport (18 atoms, 7 bands, 361 irreducible k-points): 5 s on 4 vCPUs (AMD EPYC).", "Together these used 46 vCPU-minutes."]}}